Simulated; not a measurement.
{"formula": "Sr3LaMn2W2O12", "space_group": "P1", "property": "relaxed structure and formation energy", "method": {"name": "r²SCAN+U (U = 1.7 eV on Mn and 3 eV on W)", "program": "dft", "known_error": "On oxides and halides with a U in our tests, it missed measured formation enthalpies by 0.03 eV per atom and volumes by 1% on average. Its competing phases and elements may have used any of our builds. Put on one zero, their energies agreed within 0.13 meV per atom in nine of ten, but about one magnetic run in fifty ended in another state."}, "notes": ["A learned potential took the relaxation's first steps, and DFT finished it. No distortion of lower symmetry was looked for, except any that an order of spins or orbitals brings, so the crystal may be unstable against one.", "The values with spin–orbit coupling rest on a further run, with no atom moved and the spins started along c. All the others leave it out.", "The hull is built from a list of measured and predicted phases of these elements, in the same method. Most of those were relaxed by a learned potential and then loosely by DFT, which in a few left the potential's cell as it was.", "The energies of the metals with a U, and of O₂, F₂ and Cl₂, each have a shift that is fitted to measured formation enthalpies.", "A label such as Sr1 counts that element's sites, in the structure's order.", "The formation energy is relative to fcc Sr (ferromagnetic in r²SCAN, unlike the real metal; the moments lower that metal by about 8 meV per Sr atom), double hcp La, Mn's fitted energy, W's fitted energy and O₂'s fitted energy.", "The relaxed crystal is itself among the listed phases, one from the Materials Project.", "Its gap is called direct or indirect in the zone of the magnetic cell, which is twice as large as the crystal's primitive cell and folds its bands.", "The formation energy isn't corrected for spin–orbit coupling.", "The gap in r²SCAN+U may be too narrow, but a U on Mo or W can also open a gap in a crystal that is really a metal.", "The magnetic orders were compared without spin–orbit coupling, which is strong on W, and can change which is lowest.", "r²SCAN+U can choose the wrong magnetic order, or give one to a crystal that really has none."], "caution": "Some of these results are doubtful; see the notes after them.", "values": {"formation_energy_eV_per_atom": -2.825, "energy_above_hull_meV_per_atom": 12, "band_gap_eV": 1.39, "gap_is_direct": false, "least_direct_gap_eV": 1.41, "density_g_per_cm3": 6.82, "volume_Å3_per_atom": 13.05, "magnetic_order": "antiferromagnetic", "kind_of_order_is_decided_in_this_method": true, "net_moment_μB_per_formula_unit": 0.0, "band_gap_with_spin_orbit_eV": 1.31, "dimensions_of_bonding": 3, "is_polar": true, "nearest_neighbours_Å": {"W–O": 1.9, "Mn–O": 2.09, "La–O": 2.38, "Sr–O": 2.48}, "neighbours": {"Sr1": "10 O (8 at 2.51 to 2.80 and 2 at 3.19 to 3.21 Å) [2 more O at 3.37 to 3.41 Å]", "Sr2 and Sr3": "10 O at 2.48 to 3.22 Å [more O from 3.34 Å]", "La": "8 O at 2.38 to 2.78 Å [1 more O at 3.21 Å]", "Mn1 and Mn2": "6 O at 2.09 to 2.23 Å [MnO₆ octahedron, angles 86 to 93°]", "W1": "6 O at 1.91 to 2.04 Å [WO₆ octahedron, angles 85 to 93°]", "W2": "6 O at 1.90 to 1.95 Å [WO₆ octahedron]", "O1": "1 W at 2.04 Å, 1 Mn at 2.13 Å, 1 La at 2.38 Å and 2 Sr at 2.61 and 3.19 Å", "O2 and O3": "1 W at 1.90 to 1.91 Å, 1 Mn at 2.16 to 2.17 Å (W–O–Mn 155 to 157°) and 3 Sr at 2.52 to 2.85 Å", "O4, O5 and O8": "1 W at 1.92 to 2.00 Å, 1 Mn at 2.13 to 2.23 Å (W–O–Mn 152 to 158°), 2 Sr at 2.51 to 2.84 Å and 1 La at 2.51 to 2.78 Å", "O6": "1 W at 1.95 Å, 1 Mn at 2.19 Å (W–O–Mn 157°), 1 Sr at 2.51 Å and 1 La at 2.56 Å", "O7 and O12": "1 W at 1.91 to 1.98 Å, 1 Mn at 2.09 to 2.19 Å (W–O–Mn 156 to 158°) and 4 Sr (2 at 2.48 to 2.63 and 2 at 3.15 to 3.22 Å)", "O9": "1 W at 2.04 Å, 1 Mn at 2.12 Å (W–O–Mn 152°), 1 La at 2.41 Å and 2 Sr at 2.73 and 2.79 Å", "O10 and O11": "1 W at 1.93 Å, 1 Mn at 2.17 to 2.19 Å (W–O–Mn 155°), 2 Sr (1 at 2.53 and 1 at 2.88 to 2.90 Å) and 1 La at 2.67 to 2.77 Å"}, "shortest_distances_of_other_pairs_Å": {"Sr–Mn": 3.31, "Sr–W": 3.31, "La–Mn": 3.32, "La–W": 3.36, "Sr–Sr": 3.92, "Sr–La": 3.96, "Mn–W": 3.98}, "lowest_mixture_of_other_formulas": [{"formula": "Sr2MnWO6", "space_group": "P2_1/c", "share_of_atoms": 0.667, "formation_energy_eV_per_atom": -2.785, "structure_is_from": "the Materials Project"}, {"formula": "SrLa2WO7", "space_group": "P2_1/c", "share_of_atoms": 0.183, "formation_energy_eV_per_atom": -3.29, "structure_is_from": "the Materials Project"}, {"formula": "La2WO6", "space_group": "P2_12_12_1", "share_of_atoms": 0.075, "formation_energy_eV_per_atom": -3.272, "structure_is_from": "the Materials Project"}, {"formula": "MnO", "space_group": "Fm-3m", "share_of_atoms": 0.067, "formation_energy_eV_per_atom": -1.97, "structure_is_from": "the Materials Project"}, {"formula": "W", "share_of_atoms": 0.008}], "energy_above_that_mixture_meV_per_atom": 12}, "structure": {"cell": {"a": 5.673, "b": 5.705, "c": 8.063, "alpha": 90.16, "beta": 89.86, "gamma": 90.68}, "sites": [["Sr", "1a", 0, 0, 0], ["Sr", "1a", 0.0194, 0.0764, 0.4974], ["Sr", "1a", 0.5084, 0.5668, 0.4946], ["La", "1a", 0.5083, 0.5009, 0.006], ["Mn", "1a", 0.0082, 0.5382, 0.7461], ["Mn", "1a", 0.5085, 0.0341, 0.2504], ["W", "1a", 0.0109, 0.5376, 0.2497], ["W", "1a", 0.5071, 0.0374, 0.7474], ["O", "1a", 0.0924, 0.5533, 0.0033], ["O", "1a", 0.2006, 0.8121, 0.2829], ["O", "1a", 0.2348, 0.8446, 0.7152], ["O", "1a", 0.2915, 0.3341, 0.2784], ["O", "1a", 0.3196, 0.3123, 0.7162], ["O", "1a", 0.4392, 0.0584, 0.9839], ["O", "1a", 0.5809, 0.0219, 0.5167], ["O", "1a", 0.6951, 0.7625, 0.7918], ["O", "1a", 0.7208, 0.7372, 0.2055], ["O", "1a", 0.7765, 0.2385, 0.7888], ["O", "1a", 0.8055, 0.2738, 0.204], ["O", "1a", 0.9426, 0.5202, 0.4909]], "relaxed_in": "r²SCAN+U (U = 1.7 eV on Mn and 3 eV on W)", "before_relaxation": {"source": "a calculated one from the Materials Project", "space_group": "P1", "cell": {"a": 5.753, "b": 5.777, "c": 8.167, "alpha": 90.04, "beta": 90.05, "gamma": 90.47}, "sites": [["Sr", "1a", 0, 0, 0], ["Sr", "1a", 0.0207, 0.0668, 0.4966], ["Sr", "1a", 0.5057, 0.5574, 0.4954], ["La", "1a", 0.5097, 0.4983, 0.0064], ["Mn", "1a", 0.0075, 0.5326, 0.7458], ["Mn", "1a", 0.5088, 0.0301, 0.2501], ["W", "1a", 0.0099, 0.5331, 0.2484], ["W", "1a", 0.5063, 0.0324, 0.7481], ["O", "1a", 0.1026, 0.5476, 0.0032], ["O", "1a", 0.2049, 0.8075, 0.2858], ["O", "1a", 0.2405, 0.8304, 0.7108], ["O", "1a", 0.2869, 0.3248, 0.2824], ["O", "1a", 0.3108, 0.3009, 0.7108], ["O", "1a", 0.4321, 0.0565, 0.9832], ["O", "1a", 0.5876, 0.0156, 0.5173], ["O", "1a", 0.6999, 0.7618, 0.7972], ["O", "1a", 0.7242, 0.7354, 0.1982], ["O", "1a", 0.7684, 0.2427, 0.7936], ["O", "1a", 0.7994, 0.2693, 0.198], ["O", "1a", 0.9328, 0.5141, 0.4896]]}}, "notes_on_the_results": {"notes": ["Through its 10 O, Sr1 shares faces with 1 La, 2 Mn and 2 W, edges with 2 Sr, 2 La, 2 Mn and 2 W, and corners with 8 Sr and 1 La. Through its 10 O, Sr2 shares faces with 2 Sr, 2 Mn and 2 W, edges with 4 Sr, 2 Mn and 2 W, and corners with 4 Sr and 4 La. Through its 10 O, Sr3 shares faces with 2 Sr, 2 Mn and 2 W, edges with 2 Sr, 2 La, 2 Mn and 2 W, and corners with 8 Sr. Through its 8 O, La shares faces with 1 Sr, 1 Mn and 1 W, edges with 4 Sr, 2 Mn and 2 W, and corners with 5 Sr, 1 Mn and 1 W. Through its 6 O, Mn1 shares faces with 3 Sr, edges with 3 Sr and 2 La, and corners with 6 W. Through its 6 O, Mn2 shares faces with 3 Sr and 1 La, edges with 3 Sr, and corners with 1 La and 6 W. Through its 6 O, W1 shares faces with 3 Sr, edges with 3 Sr and 2 La, and corners with 6 Mn. Through its 6 O, W2 shares faces with 3 Sr and 1 La, edges with 3 Sr, and corners with 1 La and 6 Mn.", "Another structure of this formula, one from the Materials Project in space group P2_1, lies 2 meV per atom above the crystal, which counts as a tie, and has nearly the same volume.", "The lowest calculated mixture of competing phases rests on the fitted energy of W, with which that metal's compounds are usually off by 0.1 eV for each of its atoms, and seldom by over 0.3. Alloys and other metal-rich compounds of W are left out in r²SCAN+U, and one of them might lower the mixture.", "Occupations of the d shells' natural orbitals, out of 1 for each spin, with U = 1.7 eV on Mn and 3 eV on W: Mn1, majority 1.00, 0.99 × 2, 0.98 × 2 and minority 0.10, 0.08, 0.05, 0.04, 0.03; Mn2, majority 0.99 × 3, 0.98 × 2 and minority 0.10, 0.09, 0.05, 0.03 × 2; W1, majority 0.96, 0.39, 0.35, 0.31, 0.30 and minority 0.36 × 2, 0.28, 0.27, 0.23; W2, 0.41, 0.40, 0.35, 0.34 × 2 in both spins.", "The electrons with a U may settle in several states, and this is the lowest that a search found in this cell."]}, "run_times": {"relaxation_and_ground_state": ["The learned potential PET-OMat, first guess at the structure, which DFT may not use (20 atoms): 13 s on 4 vCPUs (AMD EPYC).", "r²SCAN+U single point, 43 runs (spin-polarised): from 16 s (40 atoms, 12 k-points, light settings) to 1.8 min (40 atoms, 90 k-points) on 16 vCPUs (AMD EPYC), summing to 33 min.", "r²SCAN+U search for the lowest filling of the orbitals (20 atoms, 12 k-points, spin-polarised, light settings): 3.0 min on 4 vCPUs (AMD EPYC).", "r²SCAN+U search for the lowest filling of the orbitals (40 atoms, 8 k-points, spin-polarised, light settings): 27 s on 16 vCPUs (AMD EPYC).", "r²SCAN+U relaxation, 3 runs (spin-polarised): from 38 s (20 atoms, 72 k-points, 2 steps) to 2.0 min (40 atoms, 16 k-points, 9 steps) on 16 vCPUs (AMD EPYC), summing to 3.4 min.", "r²SCAN+U single point with band energies, 3 runs (40 atoms, spin-polarised): from 44 s (16 k-points, bands at 12 k-points) to 4.3 min (90 k-points, bands at 79 k-points) on 16 vCPUs (AMD EPYC), summing to 7.6 min.", "r²SCAN+U+SOC single point with band energies (40 atoms, 16 k-points, bands at 12 k-points): 16 min on 16 vCPUs (AMD EPYC).", "Together these used 16 vCPU-hours."]}}